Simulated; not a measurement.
{"formula": "C16H8Br2O4", "space_group": "C2/c", "property": "spin–orbit splittings at the band edges", "method": {"name": "r²SCAN with spin–orbit coupling", "program": "dft", "known_error": "In our tests on 11 semiconductors with no atom heavier than tellurium, r²SCAN's split-off energies were typically 5% under the measured ones (in Carrier and Wei, arXiv:cond-mat/0403409), while its gaps are usually too narrow, and its spin splittings have had only one test against measurement (Sakano et al., arXiv:1205.3005)."}, "notes": ["The bands, and so the gap, were made self-consistent with spin–orbit coupling, with no atom moved.", "The crystal has an inversion, which with time reversal keeps every level twofold, so no band's spins are split.", "Coordinates of k are in the reciprocal axes of the conventional cell.", "The remaining notes are on the crystal's structure and ground state.", "In a crystal of molecules, the gap in r²SCAN+rVV10 was typically 35 to 45% narrower than by G₀W₀ in our tests."], "structure": {"cell": {"a": 13.168, "b": 7.733, "c": 14.031, "beta": 107.39}, "sites": [["C", "8f", 0.0016, 0.0649, 0.1289], ["C", "8f", 0.0374, 0.2241, 0.097], ["C", "8f", 0.0399, 0.2274, 0.7236], ["C", "8f", 0.0423, 0.3416, 0.4179], ["C", "8f", 0.0603, 0.0948, 0.6586], ["C", "8f", 0.0999, 0.1003, 0.3705], ["C", "8f", 0.1125, 0.3544, 0.727], ["C", "8f", 0.1442, 0.1542, 0.6298], ["H", "8f", 0.0509, 0.4748, 0.4412], ["H", "8f", 0.1295, 0.4756, 0.7666], ["H", "8f", 0.1597, 0.0261, 0.3506], ["H", "8f", 0.186, 0.1051, 0.5803], ["O", "8f", 0.127, 0.2668, 0.3982], ["O", "8f", 0.1761, 0.3117, 0.6703], ["Br", "8f", 0.1693, 0.2676, 0.0769]], "relaxed_in": "r²SCAN+rVV10", "starting_structure": "a measured one from the Crystallography Open Database"}, "values": {"r²SCAN_gap_without_the_coupling_eV": 3.56, "r²SCAN_gap_with_the_coupling_eV": 3.56, "valence_top_at": "zone-boundary point k = (0.5, 0.5, 0)", "conduction_bottom_at": "near k = (0.04, 0.62, 0)", "valence_spin_splitting_meV": 0, "valence_spin_splitting_coefficient_α_eV_Å": 0, "conduction_spin_splitting_meV": 0, "conduction_spin_splitting_coefficient_α_eV_Å": 0}, "ground_state": {"method": "r²SCAN+rVV10", "program": "dft", "energy_above_hull_meV_per_atom": 394, "magnetic_order": "none"}, "notes_on_the_results": {"notes": ["Without the coupling, neither edge is a threefold level that lies clear of the other bands, so no split-off energy is given.", "The remaining notes are on the crystal's structure and ground state.", "Its volume ends 5% smaller than in the measured structure from which it began. The calculation leaves out thermal and zero-point expansion."]}, "run_times": {"this_property": ["r²SCAN single point, 2 runs (60 atoms): 5 s (18 k-points) and 26 s (64 k-points) on 16 vCPUs.", "r²SCAN single point with band energies, 3 runs (60 atoms, 18 k-points): from 19 s (bands at 50 k-points) to 25 s (bands at 24 k-points) on 16 vCPUs (Intel Xeon), summing to 67 s.", "r²SCAN+SOC single point with band energies (60 atoms, 18 k-points, with a search for the band edges over many further k-points): 54 s on 16 vCPUs (Intel Xeon).", "Together these used 41 vCPU-minutes."]}}